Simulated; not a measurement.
{"formula": "Sr3La(CN2)2F5", "space_group": "Cm", "property": "orbital make-up of the electronic states", "method": {"name": "r²SCAN, with Löwdin's projections of the states", "program": "our DFT code", "known_error": "In our tests on 61 crystals, our DFT code and VASP agreed within 0.05 eV on a centre and 1 point on a share nine times in ten, but another choice of orbitals often changes a share by 10 to 60% of itself, and typically moves a centre by 0.1 eV, or by 0.3 for an early metal's d and 0.7 for a metal's p."}, "notes": ["Our DFT code projects the states on free atoms' orbitals, made orthogonal by Löwdin's method, and our own script averages over energy, so counts and shares are approximate.", "A shell's centre is the mean energy of the middle 80% of its filled states, over all its element's atoms, and its marks are the means around their 10% and 90% points. Its count includes its share of the bonds, so a formally empty shell has one too.", "What a shell has below the lowest energy that is counted, as in the 2s bands of N, O and F, is left out, so its count can be short.", "Energies are from the valence-band top, and states are counted down to −12 eV. A shell may have gaps between its marks, so its centre is a mean and needn't be a level. Weight in a distant band can pull a mark far out, and the centre too.", "The shares of the highest filled and the lowest empty state are means over any states that are degenerate with them. Those within 0.3 eV can differ, since a flatter band nearby can outweigh that state.", "The rest of the states lies in shells that aren't named, such as most elements' outer s, or in no orbital, as between the atoms. Most metals' empty p shells aren't projected on, so their neighbours' counts and shares take in part of that weight.", "The empty d shell of Sr is projected on for the shares, and not for the counts.", "The d shells of Sr and La are wide enough to take in part of the neighbours' states, so their weight in the filled states can be too high.", "The f shell of La is empty in the free atom, so its count is mixed in from other states, and its weight in the filled states depends much on the projection.", "r²SCAN puts the empty f levels of La too low, so their share of the lowest empty states can be too high.", "The remaining notes are on the crystal's structure and ground state.", "The gap in r²SCAN is typically 20 to 30% too narrow, by our tests."], "values": {"filled_shells": {"La 5d": {"electrons_per_atom": 1.1, "centre_eV": -4.25, "lower_mark_eV": -5.5, "upper_mark_eV": -0.5}, "La 4f": {"electrons_per_atom": 0.2, "centre_eV": -3.2, "lower_mark_eV": -4.9, "upper_mark_eV": -0.3}, "C 2p": {"electrons_per_atom": 1.9, "centre_eV": -4.31, "lower_mark_eV": -5.1, "upper_mark_eV": -3.5}, "N 2p": {"electrons_per_atom": 4.0, "centre_eV": -2.52, "lower_mark_eV": -5.2, "upper_mark_eV": -0.3}, "F 2p": {"electrons_per_atom": 5.7, "centre_eV": -4.13, "lower_mark_eV": -5.0, "upper_mark_eV": -3.4}}, "shares_within_0.3_eV_of_the_valence_band_top_percent": {"N 2p": 89, "Sr 4d": 5, "F 2p": 2, "La 5d": 1, "La 4f": 1, "the rest": 3}, "shares_within_0.3_eV_of_the_conduction_band_bottom_percent": {"La 4f": 93, "La 5d": 3, "Sr 4d": 1, "C 2p": 1, "N 2p": 1, "F 2p": 1, "the rest": 1}, "shares_of_the_highest_filled_state_percent": {"N 2p": 91, "Sr 4d": 2, "F 2p": 2, "La 5d": 1, "La 4f": 1, "the rest": 2}, "shares_of_the_lowest_empty_state_percent": {"La 4f": 62, "La 5d": 14, "Sr 4d": 10, "C 2p": 6, "N 2p": 4, "F 2p": 1, "the rest": 2}}, "structure": {"cell": {"a": 6.573, "b": 11.541, "c": 6.548, "beta": 119.81}, "sites": [["Sr", "2a", 0, 0, 0], ["Sr", "4b", 0.1735, 0.3418, 0.3314], ["La", "2a", 0.3319, 0, 0.6646], ["C", "4b", 0.1861, 0.2486, 0.8235], ["N", "4b", 0.1132, 0.3363, 0.7015], ["N", "4b", 0.2604, 0.1604, 0.9427], ["F", "2a", 0.4129, 0, 0.3367], ["F", "2a", 0.6592, 0, 0.0682], ["F", "2a", 0.924, 0, 0.5884], ["F", "4b", 0.061, 0.1383, 0.336]], "relaxed_in": "r²SCAN", "starting_structure": "a calculated one from the Materials Project"}, "ground_state": {"method": "r²SCAN", "program": "our DFT code", "energy_above_hull_meV_per_atom": 0, "magnetic_order": "none"}, "run_times": {"this_property": ["Our DFT code, r²SCAN single point with density of states, 2 runs (15 atoms, 5×5×5 k-mesh, 1,210-point k-mesh for the density of states): 45 to 68 s each on 16 vCPUs (AMD EPYC).", "Of these, the runs added for the analysis of the shells (methods run: r²SCAN) used 12 vCPU-minutes.", "Of these, the runs added for the analysis of the band edges (methods run: r²SCAN) used 18 vCPU-minutes.", "A calculation may also rest on runs that weren't added for it."]}}